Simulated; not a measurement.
{"formula": "Na2CdRh2O6", "space_group": "C2/m", "property": "relaxed structure and formation energy", "method": {"name": "r²SCAN", "program": "dft", "known_error": "On oxides and halides in our tests, it missed measured formation enthalpies by 0.07 eV per atom and volumes by 1% on average. Its competing phases and elements may have used any of our builds. Put on one zero, their energies agreed within 0.13 meV per atom in nine of ten, but about one magnetic run in fifty ended in another state."}, "notes": ["A learned potential took the relaxation's first steps, and DFT finished it. No distortion of lower symmetry was looked for, except any that an order of spins or orbitals brings, so the crystal may be unstable against one.", "The hull is built from a list of measured and predicted phases of these elements, in the same method. Most of those were relaxed by a learned potential and then loosely by DFT, which in a few left the potential's cell as it was.", "In our tests the cohesive energies of 22 transition metals missed by 0.4 eV per atom on average, and a compound carries its elements' errors in proportion.", "The states at the Fermi level are averaged over about 0.1 eV.", "A label such as O1 counts that element's sites, in the structure's order.", "The formation energy is relative to bcc Na, hcp Cd, fcc Rh and O₂ molecules.", "Our list of phases has no other structure of this formula, so none was compared.", "Without a U, r²SCAN can turn an insulating oxide or halide with moments into a metal.", "The calculation leaves out spin–orbit coupling, which is strong on Rh, and can change or remove the moments, and with them the order and any gap.", "r²SCAN can give a metal moments that are too large, or that the real one lacks, and can choose the wrong order."], "caution": "Some of these results are doubtful; see the notes after them.", "values": {"formation_energy_eV_per_atom": -1.187, "energy_above_hull_meV_per_atom": 71, "cohesive_energy_eV_per_atom": 4.02, "band_gap_eV": 0.0, "states_at_fermi_level_per_eV_per_atom": 0.37, "unenhanced_sommerfeld_coefficient_mJ_per_K2_per_mol_of_atoms": 0.88, "density_g_per_cm3": 5.58, "volume_Å3_per_atom": 12.46, "magnetic_order": "ferromagnetic", "kind_of_order_is_decided_in_this_method": false, "net_moment_μB_per_formula_unit": 2.0, "dimensions_of_bonding": 3, "is_polar": false, "nearest_neighbours_Å": {"Rh–O": 2.0, "Cd–O": 2.25, "Na–O": 2.31}, "neighbours": {"Na": "6 O (2 at 2.31 and 4 at 2.48 Å) [NaO₆ octahedron, angles 75 to 105°]", "Cd": "6 O (2 at 2.25 and 4 at 2.30 Å) [CdO₆ octahedron, angles 77 to 103°]", "Rh": "6 O (2 at 2.00, 2 at 2.02 and 2 at 2.03 Å) [RhO₆ octahedron, angles 78 to 95°]", "O1": "2 Rh at 2.03 Å (101° apart), 1 Cd at 2.25 Å and 2 Na at 2.48 Å", "O2": "2 Rh at 2.00 and 2.02 Å (102° apart), 1 Cd at 2.30 Å and 2 Na at 2.31 and 2.48 Å"}, "shortest_distances_of_other_pairs_Å": {"Cd–Rh": 3.09, "Na–Na": 3.1, "Rh–Rh": 3.13, "Na–Rh": 3.23, "Na–Cd": 3.24}, "lowest_mixture_of_other_formulas": [{"formula": "Na2RhO3", "space_group": "C2/m", "share_of_atoms": 0.545, "formation_energy_eV_per_atom": -1.408, "structure_is_by_analogy": true}, {"formula": "RhO2", "space_group": "P4_2/mnm", "share_of_atoms": 0.273, "formation_energy_eV_per_atom": -0.956, "structure_is_from": "the Materials Project"}, {"formula": "CdO", "space_group": "Fm-3m", "share_of_atoms": 0.182, "formation_energy_eV_per_atom": -1.257, "structure_is_from": "the Materials Project"}], "energy_above_that_mixture_meV_per_atom": 71}, "structure": {"cell": {"a": 5.321, "b": 9.538, "c": 5.683, "beta": 108.11}, "sites": [["Na", "4g", 0, 0.1626, 0], ["Cd", "2c", 0, 0, 0.5], ["Rh", "4h", 0, 0.3361, 0.5], ["O", "4i", 0.3027, 0, 0.2972], ["O", "8j", 0.2457, 0.1892, 0.6974]], "relaxed_in": "r²SCAN", "before_relaxation": {"source": "a calculated one from the Alexandria database", "space_group": "C2/m", "cell": {"a": 5.434, "b": 9.712, "c": 5.767, "beta": 108.17}, "sites": [["Na", "4g", 0, 0.1636, 0], ["Cd", "2c", 0, 0, 0.5], ["Rh", "4h", 0, 0.3354, 0.5], ["O", "4i", 0.3024, 0, 0.3017], ["O", "8j", 0.2437, 0.1892, 0.6961]]}}, "notes_on_the_results": {"notes": ["Through its 6 O, Na shares edges with 3 Na, 2 Cd and 4 Rh, and corners with 2 Cd and 4 Rh. Through its 6 O, Cd shares edges with 4 Na and 6 Rh, and corners with 4 Na. Through its 6 O, Rh shares edges with 4 Na, 3 Cd and 3 Rh, and corners with 4 Na.", "The magnetic order is undecided, since the lowest states are too close to rank with confidence."]}, "run_times": {"relaxation_and_ground_state": ["The learned potential PET-MAD, first guess at the structure, which DFT may not use (11 atoms): 15 s on 4 vCPUs (Intel Xeon).", "r²SCAN single point, 2 runs (11 atoms): 12 s (200 k-points, light settings) and 19 s (80 k-points, spin-polarised) on 4 vCPUs (Intel Xeon).", "r²SCAN single point, 21 runs (spin-polarised): from 5 s (11 atoms, 240 k-points, light settings) to 2.3 min (44 atoms, 192 k-points) on 16 vCPUs, summing to 10 min.", "r²SCAN relaxation, 3 runs (spin-polarised, 7 steps): from 32 s (11 atoms, 294 k-points) to 1.7 min (44 atoms, 75 k-points) on 16 vCPUs (Intel Xeon), summing to 3.3 min.", "r²SCAN single point with band energies, 3 runs (11 atoms, 768 k-points, spin-polarised): from 14 s (bands at 15 k-points) to 37 s (bands at 452 k-points) on 16 vCPUs, summing to 87 s.", "Together these used 4.1 vCPU-hours."]}}